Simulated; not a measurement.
{"formula": "Sc2CSb", "space_group": "P6_3/mmc", "property": "relaxed structure and formation energy", "method": {"name": "r²SCAN", "program": "dft", "known_error": "On compounds other than oxides and halides in our tests, it missed measured formation enthalpies by 0.06 eV per atom and volumes by 1.6% on average. Its competing phases and elements may have used one too. Put on one zero, their energies agreed within 0.13 meV per atom in nine of ten, but about one magnetic run in fifty ended in another state."}, "notes": ["A learned potential took the relaxation's first steps, and DFT finished it. No distortion of lower symmetry was looked for, except any that an order of spins or orbitals brings, so the crystal may be unstable against one.", "The values with spin–orbit coupling rest on a further run, with no atom moved. All the others leave it out.", "The hull is built from a list of measured and predicted phases of these elements, in the same method. Most of those were relaxed by a learned potential and then loosely by DFT, which in a few left the potential's cell as it was.", "In our tests the cohesive energies of 22 transition metals missed by 0.4 eV per atom on average, and a compound carries its elements' errors in proportion.", "The states at the Fermi level are averaged over about 0.1 eV.", "The formation energy is relative to hcp Sc (ferromagnetic in r²SCAN, unlike the real metal; the moments lower that metal by about 40 meV per Sc atom), graphite and rhombohedral Sb.", "Our list of phases has no other structure of this formula, so none was compared."], "values": {"formation_energy_eV_per_atom": -0.873, "energy_above_hull_meV_per_atom": 5, "cohesive_energy_eV_per_atom": 5.43, "band_gap_eV": 0.0, "states_at_fermi_level_per_eV_per_atom": 0.27, "unenhanced_sommerfeld_coefficient_mJ_per_K2_per_mol_of_atoms": 0.62, "density_g_per_cm3": 5.16, "volume_Å3_per_atom": 18.0, "magnetic_order": "none", "formation_energy_with_spin_orbit_eV_per_atom": -0.873, "band_gap_with_spin_orbit_eV": 0.0, "states_at_fermi_level_with_spin_orbit_per_eV_per_atom": 0.27, "dimensions_of_bonding": 3, "is_polar": false, "nearest_neighbours_Å": {"Sc–C": 2.31, "Sc–Sb": 3.08}, "neighbours": {"Sc": "3 C at 2.31 Å, 3 Sb at 3.08 Å and 9 Sc (3 at 3.10 and 6 at 3.42 Å)", "C": "6 Sc at 2.31 Å [CSc₆ octahedron, angles 84 to 96°]", "Sb": "6 Sc at 3.08 Å and 6 Sb at 3.42 Å [anticuboctahedron]"}, "lowest_mixture_of_other_formulas": [{"formula": "Sc3C4", "space_group": "P4/mnc", "share_of_atoms": 0.35, "formation_energy_eV_per_atom": -0.554, "structure_is_from": "the Materials Project"}, {"formula": "Sc4CSb2", "space_group": "I4/mmm", "share_of_atoms": 0.35, "formation_energy_eV_per_atom": -0.993, "structure_is_from": "OQMD"}, {"formula": "ScSb", "space_group": "Fm-3m", "share_of_atoms": 0.3, "formation_energy_eV_per_atom": -1.121, "structure_is_from": "the Materials Project"}], "energy_above_that_mixture_meV_per_atom": 5}, "structure": {"cell": {"a": 3.42, "c": 14.209}, "sites": [["Sc", "4f", "1/3", "2/3", 0.5841], ["C", "2a", 0, 0, 0], ["Sb", "2c", "1/3", "2/3", 0.25]], "relaxed_in": "r²SCAN", "before_relaxation": {"source": "a calculated one, made by putting other elements into a structure from the Materials Project or the Crystallography Open Database and relaxing it with the learned potential PET-OMat", "space_group": "P6_3/mmc", "cell": {"a": 3.418, "c": 14.347}, "sites": [["Sc", "4f", "1/3", "2/3", 0.5834], ["C", "2a", 0, 0, 0], ["Sb", "2c", "1/3", "2/3", 0.25]]}}, "notes_on_the_results": {"notes": ["Through its 3 C, Sc shares edges with 3 Sc, and corners with 9 Sc (Sc–C–Sc 96 to 180°). That count leaves out Sb.", "The relaxed crystal is itself among the listed phases, one from OQMD.", "No lower state came from starting with parallel spins."]}, "run_times": {"relaxation_and_ground_state": ["The learned potential PET-MAD, first guess at the structure, which DFT may not use (8 atoms): 7 s on 4 vCPUs (AMD EPYC).", "r²SCAN single point, 5 runs (8 atoms): from 4 s (300 k-points, light settings) to 11 s (98 k-points, spin-polarised) on 4 vCPUs, summing to 36 s.", "r²SCAN relaxation, 2 runs (8 atoms): 13 s (363 k-points, 6 steps) and 82 s (900 k-points, 5 steps) on 4 vCPUs.", "r²SCAN single point with band energies (8 atoms, 432 k-points, bands at 144 k-points): 9 s on 4 vCPUs (AMD EPYC 9R45).", "r²SCAN single point with density of states (8 atoms, 162 k-points, 1,296-point k-mesh for the density of states): 7 s on 4 vCPUs (AMD EPYC 9R45).", "r²SCAN+SOC single point with density of states (8 atoms, 162 k-points, 1,296-point k-mesh for the density of states): 27 s on 4 vCPUs (Intel Xeon 6975P-C).", "Together these used 12 vCPU-minutes."]}}